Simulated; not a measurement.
{"formula": "Ta3N5", "space_group": "Cmcm", "property": "the electronic and static permittivities, Born charges and optical vibrations at Γ", "method": {"name": "the dielectric response, starting from the crystal as relaxed in r²SCAN0", "program": "our DFT code", "run_in": "r²SCAN0", "by_quantity": ["birefringence: r²SCAN0, of the electrons alone, at long wavelengths; in size", "refractive index: r²SCAN0, of the electrons alone, at long wavelengths"], "in_general": "Perturbation theory gives the electronic permittivity and, except in most magnets, the Born charges. Where it can't take the ground state's functional, another stands in. Harmonic vibrations give the ions' part. Against measurements, r²SCAN's electronic permittivity was typically 5% off (HSE06's 2%), at worst 31% high or 66% low, and the top frequency 3%. Across 120 crystals, r²SCAN's static permittivity was typically 4% off below 20, and 21% above. Our DFT code gives the electrons' response and force constants. A repeat uses VASP. Our own scripts take slopes where runs give only forces or Berry phases, impose symmetry and sum rules, find the modes, and apply Gonze and Lee's formulas.", "caveats": ["Our DFT code calculated the response to a field and the vibrations at Γ by perturbation theory in r²SCAN0, for the relaxed crystal. The force constants come from a coarser k-mesh than usual, and are corrected by the change that r²SCAN shows between the two. The field's k-mesh was a little too coarse. So the response is corrected by two thirds of the change that r²SCAN shows from that mesh to a converged one, since HSE06's electronic permittivity changed by about that share in our tests.", "Those differ slightly, which adds to the error of any difference between the runs, and can by itself fail a check."]}, "values": {"electronic_permittivity": 7.93, "static_permittivity": 37.2, "refractive_index": 2.817, "birefringence": 0.086, "lowest_optical_vibration_at_Γ_in_cm⁻¹": 92, "highest_vibration_at_Γ_without_the_longitudinal_shift_in_cm⁻¹": 930, "highest_vibration_at_Γ_with_the_longitudinal_shift_in_cm⁻¹": 1000}, "structure": {"cell": {"a": 3.852, "b": 10.224, "c": 10.258}, "sites": [["Ta", "4c", 0, 0.1958, 0.25], ["Ta", "8f", 0, 0.1335, 0.5601], ["N", "4c", 0, 0.7628, 0.25], ["N", "8f", 0, 0.0469, 0.1181], ["N", "8f", 0, 0.3069, 0.0744]], "relaxed_in": "r²SCAN0", "starting_structure": "a measured one from the Crystallography Open Database"}, "notes_on_the_results": {"notes": ["Our DFT code calculated the response to a field and the vibrations at Γ by perturbation theory in r²SCAN0, for the relaxed crystal. The force constants come from a coarser k-mesh than usual, and are corrected by the change that r²SCAN shows between the two. The field's k-mesh was a little too coarse. So the response is corrected by two thirds of the change that r²SCAN shows from that mesh to a converged one, since HSE06's electronic permittivity changed by about that share in our tests. Uncorrected, its mean is 7.66.", "Electronic permittivity ε∞, with the ions held: 7.92 along a, 8.18 along b and 7.70 along c, with a mean of 7.93. Well below the gap and above the vibrations, the mean gives a refractive index of 2.817, and the birefringence is 0.086.", "Born charges in e, as means over directions: Ta1 +7.28 (principal values +6.47, +6.85 and +8.51), Ta2 +6.69 (principal values +5.50, +6.80 and +7.76), N1 −4.23 (principal values −6.03, −4.04 and −2.61), N2 −3.99 (principal values −6.72, −4.16 and −1.10), N3 −4.22 (principal values −6.12, −3.55 and −2.99).", "Static permittivity, with the ions free and the cell held: 28.6 along a, 33.7 along b and 49.4 along c, with a mean of 37.2. Of the 29.3 that the ions add to the mean, 5.86 comes from the vibration at 336 cm⁻¹ (kinetic energy 92% N), 5.81 from that at 477 cm⁻¹ (94% N) and 5.62 from that at 291 cm⁻¹ (85% N and 15% Ta). The lowest vibration that adds 0.1 or more is at 93 cm⁻¹ (93% Ta), and adds 2.72. The polar vibrations' mean frequency, weighted by what each adds and taken over inverse squares, is 227 cm⁻¹.", "Optical vibrations at Γ, without the longitudinal shift, run from 92 to 930 cm⁻¹, and number 45. The lowest one's kinetic energy is 93% Ta, and the highest one's 100% N. With the field that a long polar wave brings, the highest frequency in any direction is 1000 cm⁻¹."]}, "run_times": {"this_calculation": ["Our DFT code, r²SCAN0 DFPT Γ-point phonons with their ground state (16 atoms, 24 k-points): 9.6 min on 16 vCPUs (AMD EPYC).", "Our DFT code, r²SCAN DFPT Γ-point phonons with their ground state, 2 runs (16 atoms): 10 s (24 k-points) and 22 s (80 k-points) on 16 vCPUs (AMD EPYC).", "Our DFT code, r²SCAN0 single point (16 atoms, 24 k-points): 12 s on 16 vCPUs (AMD EPYC).", "Our DFT code, r²SCAN0 DFPT permittivity and Born charges with their ground state (16 atoms, 24 k-points): 6.8 min on 16 vCPUs (AMD EPYC).", "Our DFT code, r²SCAN DFPT permittivity and Born charges with their ground state (16 atoms, 24 k-points): 24 s on 16 vCPUs (AMD EPYC).", "Our DFT code, r²SCAN DFPT permittivity and Born charges with their ground state (16 atoms, 80 k-points, further k-points of its own for the field's response): 19 s on 16 vCPUs (AMD EPYC).", "Together these used 4.8 vCPU-hours."]}}